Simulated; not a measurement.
{"series": "Loss of OiPr from Ge(OiPr)ₙ(NMe2)₄₋ₙ as a radical, in the gas", "what_changes": "the number of OiPr ligands, n", "about": "These values are gathered from the members' own records, and the series may have further members that aren't given here. A pair of members is compared in the methods that have both. The methods disagree on it if two put it in opposite orders, each by more than any stated margin, and it's otherwise too close to tell if one is within that margin. Signs are counted likewise. A percentage is null where the mean size is within the margin. Agreement between methods doesn't show that they're right.", "quantities": [{"quantity": "the reaction's enthalpy at 298 K, in kJ/mol", "methods_and_checks": ["Single points, in Gaussian bases, on PBE0-D3(BJ) structures, with shared vibrational and spin–orbit terms. CCSD(T) is in a triple-zeta basis, with MP2's correction to quadruple zeta. A member may never have been made. The check that follows covers only the members that are marked as within it. On 36 measured main-group bond enthalpies (nearly all to H, halogens or alkyls, and none of them to Ga or In), ωB97M-V is off by a mean of 10 kJ/mol (3.1%), and passes the marks that were set beforehand."], "members": [{"member": "Ge(NMe2)3(OiPr)", "ωB97M-V": 383.8, "PBE0-D3(BJ)": 359.2, "r²SCAN-D4": 342.0, "ωB97M(2)": 392.7, "CCSD(T)": 397.6}, {"member": "Ge(NMe2)2(OiPr)2", "ωB97M-V": 389.5, "PBE0-D3(BJ)": 366.8, "r²SCAN-D4": 350.4, "ωB97M(2)": 399.2, "CCSD(T)": 405.8}, {"member": "Ge(NMe2)(OiPr)3", "ωB97M-V": 382.5, "PBE0-D3(BJ)": 360.0, "r²SCAN-D4": 345.4, "ωB97M(2)": 393.2, "CCSD(T)": 400.9}, {"member": "Ge(OiPr)4", "ωB97M-V": 391.3, "PBE0-D3(BJ)": 371.8, "r²SCAN-D4": 362.0, "ωB97M(2)": 402.1}], "agreement": {"margin": 4.0, "all methods": {"on_each_member's_sign": {"agree": 4, "disagree": 0}, "on_each_pair's_order": {"agree": 4, "disagree": 0, "too_close_to_tell": 2}}, "PBE0-D3(BJ) against ωB97M-V": {"on_each_member's_sign": {"agree": 4, "disagree": 0}, "on_each_pair's_order": {"agree": 4, "disagree": 0, "too_close_to_tell": 2}, "mean_difference": -22.3, "mean_absolute_difference_as_percent_of_the_mean_size": 5.8, "mean_absolute_difference_in_changes_between_members_as_percent_of_their_mean_size": 48.3}, "r²SCAN-D4 against ωB97M-V": {"on_each_member's_sign": {"agree": 4, "disagree": 0}, "on_each_pair's_order": {"agree": 4, "disagree": 0, "too_close_to_tell": 2}, "mean_difference": -36.8, "mean_absolute_difference_as_percent_of_the_mean_size": 9.5, "mean_absolute_difference_in_changes_between_members_as_percent_of_their_mean_size": 123.1}, "ωB97M(2) against ωB97M-V": {"on_each_member's_sign": {"agree": 4, "disagree": 0}, "on_each_pair's_order": {"agree": 4, "disagree": 0, "too_close_to_tell": 2}, "mean_difference": 10.0, "mean_absolute_difference_as_percent_of_the_mean_size": 2.6, "mean_absolute_difference_in_changes_between_members_as_percent_of_their_mean_size": 20.9}, "CCSD(T) against ωB97M-V": {"on_each_member's_sign": {"agree": 3, "disagree": 0}, "on_each_pair's_order": {"agree": 2, "disagree": 0, "too_close_to_tell": 1}, "mean_difference": 16.2, "mean_absolute_difference_as_percent_of_the_mean_size": 4.2, "mean_absolute_difference_in_changes_between_members_as_percent_of_their_mean_size": 65.7}}}, {"quantity": "the length of the bond that breaks, in Å", "methods_and_checks": ["Relaxed in PBE0-D3(BJ), in the DFT code. On 33 measured gas-phase bond lengths, PBE0-D3(BJ) is off by a mean of 0.009 Å (0.5%), and passes the marks that were set beforehand."], "members": [{"member": "Ge(NMe2)3(OiPr)", "PBE0-D3(BJ)": 1.774}, {"member": "Ge(NMe2)2(OiPr)2", "PBE0-D3(BJ)": 1.772}, {"member": "Ge(NMe2)(OiPr)3", "PBE0-D3(BJ)": 1.761}, {"member": "Ge(OiPr)4", "PBE0-D3(BJ)": 1.751}]}]}